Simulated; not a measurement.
{"formula": "Sr3Mg2Cu2Sb4", "space_group": "P-3m1", "property": "electronic permittivity and Born charges", "method": {"name": "HSE06 perturbation theory, with the ions held, on the structure from r²SCAN+rVV10", "program": "dft", "known_error": "In our tests of HSE06 on 19 crystals without moments, the electronic permittivity was typically 2% from the measured one, and at worst 35% too low."}, "notes": ["The structure's stability wasn't tested in HSE06.", "The values leave out spin–orbit coupling.", "The remaining notes are on the crystal's structure and ground state.", "With spin–orbit coupling a gap in r²SCAN+rVV10 is usually too narrow, so it needn't be nearer the real one than the gap without."], "caution": "Some of these results are doubtful; see the notes after them.", "structure": {"cell": {"a": 4.58, "c": 16.632}, "sites": [["Sr", "1a", 0, 0, 0], ["Sr", "2c", 0, 0, 0.2612], ["Mg", "2d", "1/3", "2/3", 0.4408], ["Cu", "2d", "1/3", "2/3", 0.8687], ["Sb", "2d", "1/3", "2/3", 0.1305], ["Sb", "2d", "1/3", "2/3", 0.6158]], "relaxed_in": "r²SCAN+rVV10", "starting_structure": "a calculated one from the Alexandria database"}, "values": {"electronic_permittivity": null, "refractive_index": null, "principal_refractive_indices": null, "birefringence": null, "reflectance_below_the_gap": null, "electronic_polarisability_Å3_per_formula_unit": null, "electronic_permittivity_tensor": null, "born_charges_e": null}, "ground_state": {"method": "r²SCAN+rVV10", "program": "dft", "energy_above_hull_meV_per_atom": 11, "magnetic_order": "none"}, "notes_on_the_results": {"notes": ["Those differ slightly, which adds to the error of any difference between the runs, and can by itself fail a check.", "The numbers that follow are only as calculated, and are too unsure to count as results. The response to a field didn't converge with the k-points of our usual mesh, and no finer one was run.", "Electronic permittivity ε∞, with the ions held: 9.89 in the plane of a and b and 8.55 along c, with a mean of 9.44. Well below the gap and above the vibrations, the mean gives a refractive index of 3.073, and the birefringence is 0.221, with the lower index for a field along c.", "Born charges in e, as means over directions: Sr1 +2.47 (principal values +2.26, +2.26 and +2.89), Sr2 +2.47 (principal values +2.23, +2.23 and +2.96), Mg +1.68, Cu +0.53 (principal values −0.07, +0.82 and +0.82), Sb1 −2.97, Sb2 −2.94.", "Where the gap without exact exchange is narrow or closed, as it is here, HSE06's electronic permittivity can be far off.", "The remaining notes are on the crystal's structure and ground state.", "In r²SCAN+rVV10, a gap as narrow as this crystal's is often half the real one, or less."]}, "run_times": {"this_property": ["HSE06 single point (11 atoms, 36 k-points): 15 s on 16 vCPUs (AMD EPYC).", "HSE06 DFPT permittivity and Born charges with their ground state (11 atoms, 36 k-points): 7.2 min on 32 vCPUs (AMD EPYC).", "r²SCAN DFPT permittivity and Born charges with their ground state (11 atoms, 36 k-points): 50 s on 16 vCPUs (AMD EPYC).", "r²SCAN DFPT permittivity and Born charges with their ground state (11 atoms, 98 k-points, 300-point k-mesh for the density and further k-points of its own for the field's response): 2.3 min on 16 vCPUs (AMD EPYC).", "Together these used 4.7 vCPU-hours."]}}